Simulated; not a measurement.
{"formula": "SrBiMn2O6", "space_group": "I4mm", "property": "magnetic ordering temperature, exchange couplings and magnons", "method": {"name": "r²SCAN linear response, with a classical Monte Carlo", "program": "The DFT code and UppASD 6.0.2"}, "notes": ["The spins are turned slightly, with all the electrons free to relax, and the energy is mapped on E = −Σ J e·e over pairs of unit vectors, so a positive J favours parallel spins.", "The response leaves out the U with which the crystal was relaxed.", "The Curie–Weiss temperature is much rougher than an ordering temperature, and can have the wrong sign where couplings compete.", "A coupling's neighbours are the number of such pairs that an atom of its first site has, on average.", "The values leave out spin–orbit coupling.", "The remaining notes are on the crystal's structure and ground state.", "r²SCAN+U can choose the wrong magnetic order, or give one to a crystal that really has none."], "caution": "Some of these results are doubtful; see the notes after them.", "values": {"curie_temperature_K": 418, "mean_field_temperature_K": 506, "curie_weiss_temperature_K": 506, "model_keeps_the_order": true, "magnon_bandwidth_meV": 123, "spin_wave_stiffness_meV_Å2": 384, "exchange_stiffness_pJ_per_m": 9.2, "mean_spins_with_what_they_induce_μB": {"Mn": 3.5}, "chief_couplings": [{"pair": "Mn–Mn", "distance_Å": 3.87, "neighbours": 4, "J_meV": 19.1}, {"pair": "Mn–Mn", "distance_Å": 3.9, "neighbours": 2, "J_meV": 12.0}, {"pair": "Mn–Mn", "distance_Å": 5.48, "neighbours": 2, "J_meV": -2.5}, {"pair": "Mn–Mn", "distance_Å": 5.48, "neighbours": 2, "J_meV": 0.4}, {"pair": "Mn–Mn", "distance_Å": 5.5, "neighbours": 8, "J_meV": -0.5}, {"pair": "Mn–Mn", "distance_Å": 7.75, "neighbours": 4, "J_meV": 4.5}, {"pair": "Mn–Mn", "distance_Å": 7.8, "neighbours": 2, "J_meV": 6.8}, {"pair": "Mn–Mn", "distance_Å": 11.7, "neighbours": 2, "J_meV": 1.3}]}, "structure": {"cell": {"a": 5.478, "c": 7.803}, "sites": [["Sr", "2a", 0, 0, 0], ["Bi", "2a", 0, 0, 0.4555], ["Mn", "4b", 0, 0.5, 0.2567], ["O", "4b", 0, 0.5, 0.0129], ["O", "8c", 0.238, 0.238, 0.2738]], "relaxed_in": "r²SCAN+U (U = 1.7 eV on Mn)", "starting_structure": "a calculated one from the Materials Project"}, "ground_state": {"method": "r²SCAN+U", "program": "dft", "energy_above_hull_meV_per_atom": 18, "magnetic_order": "ferromagnetic"}, "notes_on_the_results": {"notes": ["An oxide or a halide without a gap is often a false metal, whose couplings can be far from the real crystal's.", "In this calculation it is a metal.", "All of one atom's couplings add up to: Mn +131 meV. The model fades them out between 12 and 24 Å, and each sum is of the faded ones, though the chief couplings are given whole.", "In the model this order is stable against every small turn, so no spiral, canting or other order lies lower.", "The magnons are from linear spin-wave theory without anisotropy. Their stiffness is the geometric mean of three principal values that run from 360 to 440 meV Å². The higher magnons would be broadened by the electrons' spin flips.", "The response is on a k-mesh of 729 points, with a smearing of 0.1 eV.", "A metal's distant couplings converge slowly. In our test on 142 metals of up to 16 atoms, by the force theorem, a k-mesh 1.5 times as fine, with the couplings faded out by 36 Å, changed the mean-field temperature by a median 1%. It changed those stiffnesses and magnon speeds that we would give as values by a median 3%, and one in ten by over 14%, and it reversed the order's stability against small turns in 9 of the metals.", "The remaining notes are on the crystal's structure and ground state.", "The crystal's relaxation began in space group C2 with 10 atoms in the primitive cell, and ended within 0.03 Å of the higher symmetry of space group I4mm.", "Another structure of this formula, one from the Materials Project in space group Cm, lies 7 meV per atom below the crystal.", "The crystal comes out as a metal with its U, which suits insulators: a U favours moments, and an order of charges or orbitals that would open a gap can be missed."]}, "run_times": {"this_property": ["r²SCAN single point (10 atoms, 5×5×5 k-mesh, spin-polarised, light settings): 16 s on 4 vCPUs (Intel Xeon).", "r²SCAN single point with exchange couplings (10 atoms, 9×9×9 k-mesh, spin-polarised): 16 min on 4 vCPUs (Intel Xeon).", "UppASD, classical Heisenberg Monte Carlo temperature scan with the model's ground state and spin waves (2 spins and 1,012 couplings per cell, supercells of some thousands of spins): 6.0 min on 2 vCPUs (AMD EPYC).", "Together these used 76 vCPU-minutes."]}}